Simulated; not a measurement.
{"formula": "ErBi2O4Cl", "space_group": "P4/mmm", "property": "dielectric response", "method": {"name": "r²SCAN perturbation theory, at 0 K", "program": "our DFT code", "known_error": "In our tests of r²SCAN on salts of Pb or Bi, without spin–orbit coupling, the static permittivity was typically 17% from the measured one and up to 68% (12 crystals), and no electronic permittivity under 10 was compared with a measurement, but no tested crystal had 4f in the core."}, "notes": ["The indices and the reflectance, at normal incidence, hold well below the gap and above the vibrations, and the polarisability is by Clausius and Mossotti's relation. A single permittivity is a mean over directions, and the single index and the reflectance follow from the mean electronic permittivity. The principal indices are listed lowest first, and the birefringence is their spread.", "Tensors have x along a and y in the plane of a and b, and a Born tensor is that of the atom at its site's listed position, with a row for each direction of the field.", "The listed frequencies are harmonic, at Γ and transverse, with each degenerate set given once. Stability away from Γ wasn't calculated.", "The remaining notes are on the crystal's structure and ground state.", "Er is calculated as trivalent, with its 4f electrons held in the core, so their moment and levels are left out. Its PAW file is pslibrary's, regenerated with an added f projector that was set by agreement with VASP.", "The gap in r²SCAN is typically 20 to 30% too narrow, by our tests.", "With spin–orbit coupling a gap in r²SCAN is usually too narrow, so it needn't be nearer the real one than the gap without.", "The ground state's values with spin–orbit coupling are our DFT code's without it, plus the changes that VASP finds in r²SCAN, since our DFT code can't add it with our PAW files that hold 4f electrons in the core."], "caution": "The crystal's structure or ground state is in some doubt; see the notes after the results.", "values": {"static_permittivity": 23.3, "electronic_permittivity": 5.06, "ionic_permittivity": 18.3, "refractive_index": 2.25, "principal_refractive_indices": [2.156, 2.296, 2.296], "birefringence": 0.14, "reflectance_below_the_gap": 0.148, "electronic_polarisability_Å3_per_formula_unit": 18.1, "static_permittivity_tensor": [[26.7, 0, 0], [0, 26.7, 0], [0, 0, 16.5]], "electronic_permittivity_tensor": [[5.27, 0, 0], [0, 5.27, 0], [0, 0, 4.65]], "born_charges_e": [{"site": "Er", "mean": 4.1, "tensor": [[3.68, 0, 0], [0, 3.68, 0], [0, 0, 4.94]]}, {"site": "Bi", "mean": 4.19, "tensor": [[4.94, 0, 0], [0, 4.94, 0], [0, 0, 2.7]]}, {"site": "O", "mean": -2.66, "tensor": [[-3.71, 0, 0], [0, -2.14, 0], [0, 0, -2.12]]}, {"site": "Cl", "mean": -1.86, "tensor": [[-1.86, 0, 0], [0, -1.86, 0], [0, 0, -1.85]]}], "infrared_active_frequencies_cm-1": [97, 107, 108, 198, 277, 432, 478], "permittivity_that_each_adds": [7.13, 3.19, 0.08, 0.0, 6.7, 0.76, 0.4], "other_optical_frequencies_cm-1": [58, 128, 284, 316, 446, 478, 559], "highest_polar_longitudinal_frequency_cm-1": 558}, "structure": {"cell": {"a": 3.84, "c": 8.956}, "sites": [["Er", "1a", 0, 0, 0], ["Bi", "2h", 0.5, 0.5, 0.2761], ["O", "4i", 0, 0.5, 0.1513], ["Cl", "1b", 0, 0, 0.5]], "relaxed_in": "r²SCAN", "starting_structure": "a measured one from the Crystallography Open Database"}, "ground_state": {"method": "r²SCAN", "program": "our DFT code", "energy_above_hull_meV_per_atom": 0, "magnetic_order_without_4f_moments": "none"}, "notes_on_the_results": {"notes": ["Of the 18.3 that the ions add to the mean permittivity, 7.13 comes from the vibration at 97 cm⁻¹ (kinetic energy 80% Cl and 16% Bi), 6.70 from that at 277 cm⁻¹ (90% O) and 3.19 from that at 107 cm⁻¹ (85% Cl and 14% Er). The polar vibrations' mean frequency, weighted by what each adds and taken over inverse squares, is 127 cm⁻¹.", "The lowest optical vibration's kinetic energy is 96% Bi, and the highest one's 96% O.", "The structure's symmetry forbids piezoelectricity.", "The remaining notes are on the crystal's structure and ground state.", "The ground state's band edges weren't searched for again with spin–orbit coupling, so its gap with that may be too wide."]}, "run_times": {"this_property": ["Our DFT code, r²SCAN DFPT Γ-point phonons, permittivity and Born charges with their ground state (8 atoms, 100 k-points, 400-point k-mesh for the field's response in a reduced basis, 1,176-point k-mesh for the sum of the electric susceptibility): 99 s on 16 vCPUs (AMD EPYC)."]}}